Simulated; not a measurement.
{"formula": "Cs2CuCl4", "space_group": "Pnma", "property": "the elastic constants, and the bulk, shear and Young's moduli", "method": {"name": "small strains, starting from the crystal as relaxed in vdW-DF-cx", "program": "VASP 6.6.1", "run_in": "vdW-DF-cx", "as_run": ["VASP strained the relaxed crystal, in vdW-DF-cx."], "in_general": "The cell is strained slightly along each independent direction, its atoms are relaxed, and the elastic constants are read from the stresses, in the ground state's own method and magnetic order. The moduli are Hill's means for a dense polycrystal at 0 K. They say how a perfect crystal gives at first, and nothing of when it yields or breaks. Our DFT code, VASP or ABINIT gives the forces and stresses, and our own scripts fit the constants to them. Outside our DFT code they also relax the atoms, and they correct VASP's stress for its cutoff."}, "notes": ["VASP strained the relaxed crystal, in vdW-DF-cx."], "caution": "Some of these results are doubtful; see the notes after them.", "structure": {"cell": {"a": 9.722, "b": 7.517, "c": 12.219}, "sites": [["Cs", "4c", 0.0111, 0.25, 0.1696], ["Cs", "4c", 0.1303, 0.25, 0.6055], ["Cu", "4c", 0.2299, 0.25, 0.9188], ["Cl", "4c", 0.0033, 0.25, 0.8778], ["Cl", "4c", 0.3502, 0.25, 0.0762], ["Cl", "8d", 0.2095, 0.0186, 0.3588]], "relaxed_in": "vdW-DF-cx", "starting_structure": "a measured one from the Crystallography Open Database"}, "values": {"bulk_modulus_in_GPa": 13, "shear_modulus_in_GPa": 5, "Young's_modulus_in_GPa": 13}, "notes_on_the_results": {"notes": ["Elastic constants in GPa (atoms relaxed under strains of about 1%, x along a and y in the plane of a and b): C₁₁ = 23.4, C₁₂ = 5.5, C₁₃ = 10.2, C₂₂ = 24.8, C₂₃ = 7.6, C₃₃ = 24.2, C₄₄ = 1.9, C₅₅ = 6.1, C₆₆ = 3.8.", "A polycrystal, by Hill's mean: bulk modulus 13.2 GPa, shear modulus 4.9 GPa, Young's modulus 13.1 GPa, Poisson's ratio 0.33. The crystal is so anisotropic that the mean is only a rough guide, since Reuss's and Voigt's bounds put the shear modulus between 4.2 and 5.6 GPa."]}, "run_times": {"this_calculation": ["The learned potential PET-OMat, finite-difference Hessian to precondition DFT's relaxation, 7 runs (28 atoms): 12 to 15 s each on 4 vCPUs (Intel Xeon), summing to 93 s.", "VASP, vdW-DF-cx relaxation in a fixed cell for the elastic constants, 7 runs (28 atoms, 240 k-points, spin-polarised): from 74 min (3 steps) to 5.5 h (4 steps) on 32 vCPUs, summing to 19 h.", "VASP, vdW-DF-cx single point for the elastic constants (28 atoms, 240 k-points, spin-polarised): 31 min on 32 vCPUs (Intel Xeon).", "Together these used 635 vCPU-hours."]}}